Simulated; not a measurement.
{"formula": "CaCl2", "space_group": "Pbcn", "property": "relaxed structure and formation energy", "method": {"name": "r²SCAN+rVV10", "program": "dft"}, "notes": ["A learned potential took the relaxation's first steps, and DFT finished it. No distortion of lower symmetry was looked for, except any that an order of spins or orbitals brings, so the crystal may be unstable against one.", "The hull is built from a list of measured and predicted phases of these elements, in the same method. Most of those were relaxed by a learned potential and then loosely by DFT, which in a few left the potential's cell as it was.", "The formation energy is relative to fcc Ca and Cl₂ molecules.", "A real form can lie above another if it is made at high pressure or temperature. DFT can also misrank two forms, as r²SCAN puts rutile above anatase, and hcp Co above bcc.", "The gap of a halide in r²SCAN+rVV10 is typically 25 to 35% too narrow, by our tests."], "structure": {"cell": {"a": 6.232, "b": 7.613, "c": 6.883}, "sites": [["Ca", "4c", 0, 0.1523, 0.25], ["Cl", "8d", 0.2408, 0.107, 0.5772]], "relaxed_in": "r²SCAN+rVV10", "before_relaxation": {"source": "a calculated one from the Materials Project", "space_group": "Pbcn", "cell": {"a": 6.305, "b": 7.659, "c": 6.936}, "sites": [["Ca", "4c", 0, 0.1533, 0.25], ["Cl", "8d", 0.237, 0.1087, 0.5784]]}}, "values": {"formation_energy_eV_per_atom": -2.801, "energy_above_hull_meV_per_atom": 8, "cohesive_energy_eV_per_atom": 4.41, "band_gap_eV": 6.15, "gap_is_direct": false, "least_direct_gap_eV": 6.26, "density_g_per_cm3": 2.26, "volume_Å3_per_atom": 27.21, "magnetic_order": "none", "dimensions_of_bonding": 3, "is_polar": false, "nearest_neighbours_Å": {"Ca–Cl": 2.72}, "neighbours": {"Ca": "6 Cl (2 at 2.72, 2 at 2.73 and 2 at 2.75 Å) [CaCl₆ octahedron, angles 82 to 97°]", "Cl": "3 Ca (1 at 2.72, 1 at 2.73 and 1 at 2.75 Å)"}, "lowest_mixture_of_other_formulas": [{"formula": "Ca6Cl13", "space_group": "C2/c", "share_of_atoms": 0.974, "formation_energy_eV_per_atom": -2.621, "structure_is_by_analogy": true}, {"formula": "Ca", "share_of_atoms": 0.026}], "energy_above_that_mixture_meV_per_atom": -246}, "measured": ["Measured on CaCl2 (Pnnm): band gap 10.5 eV (single crystal, XPS and quantum yield).", "Measured on CaCl2 (Pnnm): cohesive energy 290 kcal/mol, or 4.19 eV per atom (total bonding energy per mole of formula units).", "Measured on CaCl2 (Pnnm): cohesive energy 4.28 eV per atom.", "Measured on CaCl2 (Pnnm): cohesive energy 291.5 kcal/mol.", "Measured on CaCl2 (Pnnm): density 2.16 g/cm³ (298 K).", "Measured on CaCl2 (orthorhombic, Pnnm): density 2.17 g/cm³ (calculated from measured cell, X-ray density).", "Measured on CaCl2 (Pnnm): formation enthalpy -795.4 kJ/mol (298 K).", "Measured on CaCl2 (Pnnm): formation enthalpy -795 kJ/mol, or -2.747 eV/atom (298.15 K).", "Measured on CaCl2 (Pnnm): formation enthalpy -795 kJ/mol (298.15 K).", "Measured on CaCl2 (Pnnm): volume 28.09 Å³/atom (diffraction)."], "notes_on_the_results": {"notes": ["Through its 6 Cl, Ca shares edges with 2 Ca, and corners with 8 Ca (Ca–Cl–Ca 127 to 128°).", "The crystal lies 8 meV per atom above another structure of this formula, one built by analogy in space group Pbca. That structure has a formation energy of −2.808 eV per atom and 24.5 Å³ per atom, and is listed with 24 atoms in its primitive cell. On its own mesh of k-points, that structure's gap is 6.1 eV in r²SCAN+rVV10.", "The relaxed crystal is itself among the listed phases, one from the Materials Project, and the Materials Project or the COD lists a sample in its space group.", "No moments survive from a start with parallel spins.", "The band gap is indirect, from Γ to a point near k = (0, 0, 0.44). The least direct gap lies at a point near k = (0, 0, 0.39). Here k is in the reciprocal axes of the conventional cell."], "on_the_method": {"known_error": "On compounds with a large volume per atom in our tests, it missed measured formation enthalpies by 0.06 eV per atom and volumes by 1.7% on average. Its competing phases and elements may have used any of our builds. Put on one zero, their energies agreed within 0.13 meV per atom in nine of ten, but about one magnetic run in fifty ended in another state."}}, "run_times": {"relaxation_and_ground_state": ["r²SCAN+rVV10 single point, 2 runs (12 atoms): 12 s (36 k-points, spin-polarised) and 15 s (120 k-points) on 4 vCPUs (AMD EPYC).", "r²SCAN+rVV10 relaxation (12 atoms, 36 k-points, 5 steps): 8 s on 16 vCPUs (AMD EPYC).", "r²SCAN+rVV10 single point with band energies (12 atoms, 36 k-points, bands at 56 k-points): 10 s on 16 vCPUs (AMD EPYC).", "r²SCAN+rVV10 single point with band energies, 2 runs (12 atoms, 36 k-points): 12 s (bands at 28 k-points) and 15 s (bands at 23 k-points) on 4 vCPUs (AMD EPYC).", "Together these used 8.4 vCPU-minutes."]}}